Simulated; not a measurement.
{"formula": "MnRh3Zn4", "space_group": "P4/mmm", "property": "magnetic moments under pressure", "method": {"name": "r²SCAN, from cells of slightly less and more volume with the shape and atoms relaxed, at 0 K", "program": "dft", "known_error": "In our tests of r²SCAN on three strongly magnetic metals, the net moment's fall with pressure was within 12% of the measured one in two of them, but three times too small in YFe₂, and in 29 crystals whose d ln m/d ln V was 1 or more, another meta-GGA found no magnetic order in half, and typically differed by a factor of two in the rest."}, "notes": ["The remaining notes are on the crystal's structure and ground state.", "r²SCAN can give a metal moments that are too large, or that the real one lacks, and can choose the wrong order."], "caution": "The crystal's structure or ground state is in some doubt; see the notes after the results.", "structure": {"cell": {"a": 3.062, "c": 11.56}, "sites": [["Mn", "1a", 0, 0, 0], ["Rh", "1b", 0, 0, 0.5], ["Rh", "2g", 0, 0, 0.2443], ["Zn", "2h", 0.5, 0.5, 0.1308], ["Zn", "2h", 0.5, 0.5, 0.3756]], "relaxed_in": "r²SCAN", "starting_structure": "a calculated one from the Alexandria database"}, "values": {"log_moment_slope_with_log_volume": 0.52, "hydrostatic_bulk_modulus_GPa": 157}, "ground_state": {"method": "r²SCAN", "program": "dft", "energy_above_hull_meV_per_atom": 52, "magnetic_order": "ferromagnetic", "kind_of_order_is_decided_in_this_method": false}, "notes_on_the_results": {"notes": ["With 2% less and more volume (steps of 0.02 in ln V), and the shape and atoms relaxed, in the same magnetic order, the pressure changes by +3.29 and −2.99 GPa, which is a bulk modulus of 157 GPa. Each 1% of volume changes a by 0.34% and c by 0.33%.", "The integral of the spin density's size, which is 0.58 μB per atom, changes by −1.09% when squeezed and by +1.00% when stretched, so d ln m/d ln V is 0.52. The net moment changes by −0.035 and +0.030 μB per formula unit.", "The remaining notes are on the crystal's structure and ground state.", "The magnetic order is undecided, since the lowest states are too close to rank with confidence."]}, "run_times": {"this_property": ["r²SCAN relaxation in a fixed cell, 7 runs (8 atoms, 768 k-points, spin-polarised): from 9 s (2 steps) to 42 s (4 steps) on 16 vCPUs, summing to 2.4 min."]}}